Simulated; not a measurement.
{"formula": "ZnGa2TeSe3", "space_group": "P1", "property": "Seebeck coefficient against doping and temperature", "of": {"carriers": "electrons"}, "method": {"name": "Boltzmann equation at a constant relaxation time, on HSE06's bands with spin–orbit coupling, as our own script fitted them to its levels and r²SCAN's", "program": "The DFT code and BoltzTraP2 26.3.1", "known_error": "In our only tests with gaps over 1 eV in r²SCAN, on three oxides and TiCoSb, whose gaps reach 2.2 eV, it fell short of all 14 measured coefficients, typically by a third."}, "notes": ["BoltzTraP2 interpolated the bands from 642 k-points that symmetry leaves distinct, and misses further points near the edges by about 1 meV.", "Each mass is that of one parabolic band with as many electrons and the same conductivity or Seebeck coefficient.", "The values without an axis are for grains of all orientations side by side. In so low a symmetry the axes are the conductivity's principal ones, which are found anew at each doping and temperature.", "While one sign of carrier conducts, the coefficient depends on how the relaxation time changes with energy, and not on its length. The second set of values has scattering in proportion to the density of states, which in doped crystals missed measurements by more, nearly always falling short, and sometimes had the wrong sign.", "Doping only moves the Fermi level in the static crystal's bands, which is crude at 10²¹ per cm³. Phonon drag and polarons are left out, and whether the crystal can be so doped or so heated isn't calculated.", "The remaining notes are on the crystal's structure and ground state.", "The gap in r²SCAN+rVV10 is typically 20 to 30% too narrow, by our tests.", "With spin–orbit coupling a gap in r²SCAN+rVV10 is usually too narrow, so it needn't be nearer the real one than the gap without."], "caution": "Some of these results are doubtful; see the notes after them.", "values": {"net_doping_per_cm3": [1e+18, 1e+19, 1e+20, 1e+21], "seebeck_coefficient_microvolt_per_K": {"300 K": [-282, -129, -50, null], "600 K": [-407, -227, -102, null], "900 K": [-491, -302, -153, null]}, "seebeck_coefficient_with_scattering_by_density_of_states_microvolt_per_K": {"300 K": [-214, -53, -17, null], "600 K": [-309, -130, -32, null], "900 K": [-378, -190, -54, null]}, "seebeck_coefficient_by_axis_microvolt_per_K": {"best conducting": {"300 K": [-283, -132, -53, null], "600 K": [-413, -233, -106, null], "900 K": [-498, -308, -157, null]}, "second": {"300 K": [-278, -122, -48, null], "600 K": [-398, -218, -99, null], "900 K": [-483, -294, -151, null]}, "third": {"300 K": [-284, -132, -48, null], "600 K": [-410, -229, -99, null], "900 K": [-490, -300, -148, null]}}, "conductivity_over_relaxation_time_1e18_per_ohm_m_s": {"300 K": [0.15, 1.4, 11, null], "600 K": [0.14, 1.3, 10, null], "900 K": [0.12, 1.1, 9.7, null]}, "conductivity_over_relaxation_time_by_axis_1e18_per_ohm_m_s": {"best conducting": {"300 K": [0.18, 1.7, 14, null], "600 K": [0.17, 1.6, 14, null], "900 K": [0.15, 1.4, 13, null]}, "second": {"300 K": [0.16, 1.4, 9.5, null], "600 K": [0.13, 1.2, 9.2, null], "900 K": [0.11, 1.0, 8.5, null]}, "third": {"300 K": [0.12, 1.2, 9.1, null], "600 K": [0.11, 1.1, 8.6, null], "900 K": [0.096, 0.93, 7.9, null]}}, "fermi_level_above_the_conduction_band_bottom_eV": {"300 K": [-0.01, 0.08, 0.26, null], "600 K": [-0.1, 0.04, 0.25, null], "900 K": [-0.22, -0.03, 0.21, null]}, "conductivity_mass_in_electron_masses": {"300 K": [0.18, 0.2, 0.26, null], "600 K": [0.21, 0.22, 0.27, null], "900 K": [0.24, 0.25, 0.29, null]}, "seebeck_mass_in_electron_masses": {"300 K": [0.19, 0.23, 0.36, null], "600 K": [0.26, 0.28, 0.4, null], "900 K": [0.33, 0.34, 0.45, null]}, "highest_power_factor_over_relaxation_time_1e10_W_per_m_K2_s": {"300 K": 4.1, "600 K": 16, "900 K": 35}, "doping_at_that_power_factor_per_cm3": {"300 K": 5e+20, "600 K": 5e+20, "900 K": 7e+20}, "seebeck_coefficient_at_that_power_factor_microvolt_per_K": {"300 K": -33, "600 K": -64, "900 K": -91}, "with_a_coefficient_of_at_least_100_microvolt_per_K": {"highest_power_factor_over_relaxation_time_1e10_W_per_m_K2_s": {"300 K": 2.8, "600 K": 11, "900 K": 33}, "doping_at_that_power_factor_per_cm3": {"300 K": 2e+19, "600 K": 1e+20, "900 K": 4e+20}, "seebeck_coefficient_at_that_power_factor_microvolt_per_K": {"300 K": -100, "600 K": -101, "900 K": -100}}, "gap_of_these_bands_eV": 2.07}, "structure": {"cell": {"a": 5.637, "b": 5.667, "c": 6.764, "alpha": 113.46, "beta": 113.7, "gamma": 91.03}, "sites": [["Zn", "1a", 0, 0, 0], ["Ga", "1a", 0.5183, 0.486, 0.0026], ["Ga", "1a", 0.7764, 0.2599, 0.5149], ["Te", "1a", 0.3804, 0.8599, 0.284], ["Se", "1a", 0.1441, 0.1124, 0.7433], ["Se", "1a", 0.6214, 0.6186, 0.7418], ["Se", "1a", 0.9036, 0.3896, 0.2647]], "relaxed_in": "r²SCAN+rVV10", "starting_structure": "a calculated one from the Open Quantum Materials Database"}, "ground_state": {"method": "r²SCAN+rVV10", "program": "dft", "energy_above_hull_meV_per_atom": 13, "magnetic_order": "none"}, "notes_on_the_results": {"notes": ["The bands are r²SCAN's, corrected by a fit to HSE06's own levels at 45 k-points. Near the edges the fit misses a point that is left out of it by about 2 meV, on average.", "The bands have a gap of 2.07 eV, against a gap of 1.66 eV in r²SCAN with spin–orbit coupling.", "Within 0.3 eV of their bottom, the conduction bands have minima at Γ (one valley) and at the zone-boundary point k = (0.5, 0.5, −0.5) (one valley, 0.10 eV higher). Here k is in the reciprocal axes of the conventional cell. Valleys with a barrier of under 15 meV between them count as one.", "A null Seebeck coefficient at one doping is where the Fermi level would lie over 0.5 eV beyond the gap, which wasn't calculated.", "The highest power factor is sought among the dopings of 10¹⁷ to 10²¹ per cm³ that give the coefficient the carriers' own sign, and leave the Fermi level within 0.5 eV of the gap. At 300, 600 and 900 K it is still rising at one of those limits. At 300, 600 and 900 K its coefficient is under 100 μV/K in size, so the carriers' own conduction of heat would leave a poor thermoelectric."]}, "run_times": {"this_property": ["r²SCAN single point (7 atoms, 4×4×4 k-mesh): 12 s on 4 vCPUs (AMD EPYC).", "r²SCAN single point (7 atoms, 294 k-points): 17 s on 16 vCPUs (AMD EPYC).", "r²SCAN single point with band energies (7 atoms, 4×4×4 k-mesh, bands at 202 k-points): 16 s on 16 vCPUs (AMD EPYC).", "r²SCAN single point with band energies (7 atoms, 4×4×4 k-mesh, bands at 14 k-points): 15 s on 4 vCPUs (AMD EPYC).", "r²SCAN+SOC single point with band energies, 9 runs (7 atoms, 4×4×4 k-mesh): from 19 s to 87 s (both of those: bands at 127 k-points) on 16 vCPUs, summing to 5.6 min.", "Gaussian-process model of a hybrid's correction to the bands, 3 runs: 2 to 4 s each on 4 vCPUs (AMD EPYC), summing to 8 s.", "HSE06+SOC single point with band energies, 2 runs (7 atoms, 3×3×3 k-mesh, light settings): 64 s (bands at 18 k-points) and 3.5 min (bands at 13 k-points) on 16 vCPUs.", "BoltzTraP2, band interpolation and Boltzmann transport (7 atoms, 14 bands, 642 irreducible k-points): 20 s on 4 vCPUs (AMD EPYC).", "BoltzTraP2, band interpolation and search for valleys (7 atoms, 14 bands, 642 irreducible k-points): 13 s on 4 vCPUs (AMD EPYC).", "Together these used 2.9 vCPU-hours."]}}